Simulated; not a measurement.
{"property": "formation energy and charge levels of a defect in a 2D semiconductor or insulator", "host": "monolayer MoTe₂ (2H)", "formula": "MoTe2", "defect": "Ru on a site of Mo beside O on a site of Te", "symbol": "Ru_Mo–O_Te", "series": ["Atoms on a site of Mo, beside O on a site of Te, in monolayer MoTe₂, with what is put in changing", "Monolayers with Ru on the site of a cation beside O on the site of an anion, with the host changing"], "method": "Plane-wave PAW DFT in our DFT code, on a free-standing monolayer that repeats only in its plane, with no symmetry and no vibrations. r²SCAN+rVV10 made 85 rough relaxations in a cell of 36 sites at one k-point, from different sites, remade bonds, random moves and net spins, and from the lowest neutral shapes among 120 relaxations in a learned potential. The search had no starts from the learned potential PET-MAD. In 3,051 other cases its starts gave a neutral form over 0.1 eV (4% of a typical gap) below the other first starts' in 1.0%, and such a form of another defect in 2.4%. That test covered only neutral states. r²SCAN+rVV10 relaxed the lowest few at each charge in the main cell of 108 sites at Γ, and HSE06, which has no dispersion here, relaxed the lowest few of those, and each charge's shape at the next. r²SCAN+rVV10 also tried HSE06's lowest. rev-vdW-DF2 relaxed only r²SCAN+rVV10's lowest, or failing that HSE06's. Each of these three functionals has its own lattice, which is held. Forces were brought under 0.025 eV/Å. The charges from −2 to +2 were tried. The screened hybrid is a single point on HSE06's structure. It is r²SCAN with a share of exact exchange that follows the sheet's calculated screening, from 5% at short range to 100% at long range. Spin–orbit coupling is only in the values that name it, which are single points with any moment along the normal. Each listed charge's lowest state in the main cell was tested by our DFT code's search for lower electronic states. A charged cell is corrected to a lone defect by our own form of the dielectric-slab correction (after Komsa and others, Phys. Rev. X 4, 031044), with r²SCAN+rVV10's static polarisabilities and the far atoms' potentials.", "lab_check_and_known_error": "This kind missed its lab check for levels, sites and ionisation energies, and passed it for the type of doping. The levels were measured by tunnelling in Mo and W dichalcogenides on substrates, while these sheets are free, and are themselves uncertain by 0.1 to 0.35 eV. With spin–orbit shifts added, HSE06's one-electron levels missed 21 measured depths by 0.30 eV on average (14% of the gap, against a mark of 10%), mostly by being shallower, and ordered 87% of clearly different pairs rightly. Its charge transition levels missed 12 by 0.29 eV (15%), the screened hybrid's by 0.27 (14%), and both ordered only 55% rightly. HSE06 had the measured type of doping in 24 of 26 cases, and the site, shape or spin in 10 of 14, some of them measured on thicker crystals, and two hosts' ionisation energies missed by 3% on average. Before doubtful measurements were set aside those were 25 of 29, 10 of 15 and, for three hosts, 6%. No formation energy was checked against a measurement. In r²SCAN+rVV10, and mostly in Mo and W dichalcogenides, a cell about twice as large moved formation energies and levels by 0.02 eV on average (under 1% of the mean energy or gap), though a shallow carrier's can move by 0.2. In that functional VASP repeated 49 formation energies to 0.02 eV on average (0.7% of their mean size), and 99 levels to under 0.01 eV (0.3% of the gap). In 59 cases from across this kind, a search with three times the starts found an HSE06 state that was over 0.1 eV lower (4% of a typical gap) at 10 of 195 charges, by up to 0.85 eV, though at none in a Mo or W dichalcogenide.", "definitions": "A defect counts as named while its guests stay near their sites and no other atom leaves its own by most of a bond. Other defects of the same atoms, such as swaps, weren't searched in full. Charge transition levels are thermodynamic, between the lowest shapes and spins found at each charge, and include the weakly screened energy of charging a sheet in vacuum. Of the band gaps, only the screened hybrid's and G₀W₀'s have that energy too, so a level just beyond another method's edge (a negative depth) can be inside a free sheet's gap. The screened hybrid's depths can be a few tenths of an eV too large, as its gap is mostly wider than G₀W₀'s and lacks spin–orbit coupling. A substrate or a dielectric would narrow the gap, and make donors and acceptors shallower. A carrier spreads over the cell if its mean weight on the outer half of the atoms is over 60% of that on all. A charge that is only such a carrier isn't counted, and a method that doesn't hold a charge has no value for its levels. A defect that is positive at mid-gap acts as a donor, and one that is negative as an acceptor, while a neutral one may still be a deep trap. There two charges are given where a level lies within 0.1 eV, and a neutral defect's spread carrier counts as given up. The screening length is 2π times the in-plane polarisability. One-electron levels are Kohn–Sham eigenvalues above that method's valence band, aligned by the far atoms with no charge correction. They're among the ten bands on either side of the last filled one, less those that spread over the cell. Without spin or spin–orbit coupling each holds two electrons. HSE06's solid reservoirs have r²SCAN+rVV10's cells, which are scaled to its own minimum unless they hold layers, chains or molecules. In a limit that is rich in one of the host's elements, the monolayer sets the other's, and no further compound is considered. A method in which the monolayer is unstable against its elements has no such limits. Heights count from the bent sheet, and nearest atoms are in Å from the defect's middle, with z along the normal. Moments are Hirshfeld's. A small v is a vacancy.", "notes": ["HSE06 suits metals poorly, so its formation energies that rest on metallic Ru are less sure, though the levels don't rest on that. In HSE06, r²SCAN+rVV10 and rev-vdW-DF2 that metal has a cohesion of about 5.3, 6.7 and 7.2 eV an atom.", "Ru_Mo–O_Te(-1) has opposed moments in HSE06, which favours them, so it may be a broken-symmetry stand-in for the true spin state. Its largest moment is 0.9 μB there, and 0.8 in r²SCAN+rVV10.", "In HSE06 the level to the charge +2 lies well inside the valence band, and isn't listed.", "In HSE06 the level to the charge -2 lies well inside the conduction band, and isn't listed."], "host_values": {"lattice_constants_Å": {"HSE06": [3.512], "r²SCAN+rVV10": [3.54], "rev-vdW-DF2": [3.538]}, "bonds_in_HSE06_Å": {"Mo–Te": [2.7]}, "band_gap_eV": {"HSE06": 1.57, "screened hybrid": 1.9, "r²SCAN+rVV10": 1.17, "rev-vdW-DF2": 1.11, "r²SCAN+rVV10 with spin–orbit coupling": 1.04, "G₀W₀ from r²SCAN, on HSE06's structure": 1.67}, "valence_band_from_the_vacuum_eV": {"HSE06": -5.22, "screened hybrid": -5.4, "r²SCAN+rVV10": -5.08, "rev-vdW-DF2": -5.08, "r²SCAN+rVV10 with spin–orbit coupling": -4.95}, "static_screening_length_in_r²SCAN+rVV10_Å": 67.6, "carriers_trapped_by_the_perfect_sheet": {"about": "In the same cells and methods, the sheet with no defect was searched for a pair of holes or of electrons that traps itself, from joined atoms and broken bonds, and in HSE06 for a single carrier, from a few distortions. A positive depth means that they are lower trapped than in the band, and a negative one that the state is metastable. No barrier to trapping was calculated, and none of this was checked against a measurement.", "states": [{"carriers": "an electron", "structure_in_HSE06": "No bond is made or broken. The largest moment is 0.78 μB, on Mo.", "transition": "(0/-1)", "below_the_conduction_band_eV": {"HSE06": -0.06, "screened hybrid": 0.02}}, {"carriers": "two electrons", "structure_in_HSE06": "No bond is made or broken. The largest moment is 0.80 μB, on Mo.", "transition": "(0/-2)", "below_the_conduction_band_eV": {"HSE06": -0.33, "screened hybrid": -0.24}}]}, "formation_energy_eV_per_formula_unit": {"HSE06": -1.0, "r²SCAN+rVV10": -0.66, "rev-vdW-DF2": -0.53}}, "formation_energy_when_neutral_eV": {"from hcp Ru, O₂ gas, bcc Mo and solid Te (P3_121)": {"HSE06": -0.34, "r²SCAN+rVV10": -0.49, "rev-vdW-DF2": -0.58}, "on the two limits": "They are lower bounds, since a guest's own compounds with the host's elements may form first, which can raise them by several eV.", "Mo-rich, with Ru from hcp Ru and O from O₂ gas": {"HSE06": -0.84, "r²SCAN+rVV10": -0.83, "rev-vdW-DF2": -0.85}, "Te-rich, with Ru from hcp Ru and O from O₂ gas": {"HSE06": -1.34, "r²SCAN+rVV10": -1.16, "rev-vdW-DF2": -1.12}}, "energy_to_part_it_into_its_two_neutral_defects_eV": {"HSE06": -0.18, "r²SCAN+rVV10": -0.2, "rev-vdW-DF2": -0.21}, "charge_with_the_Fermi_level_at_mid_gap": {"HSE06": "0", "screened hybrid": "0", "r²SCAN+rVV10": "0", "rev-vdW-DF2": "0"}, "charges_stable_within_the_gap": {"HSE06": [1, 0, -1], "screened hybrid": [1, 0, -1]}, "charge_transition_levels": [{"transition": "(+1/0)", "from_the_vacuum_eV": {"HSE06": -4.85, "screened hybrid": -4.78, "r²SCAN+rVV10": -4.83, "rev-vdW-DF2": -4.91, "r²SCAN+rVV10 with spin–orbit coupling": -4.81}, "above_the_valence_band_eV": {"HSE06": 0.37, "screened hybrid": 0.62, "r²SCAN+rVV10": 0.24, "rev-vdW-DF2": 0.17, "r²SCAN+rVV10 with spin–orbit coupling": 0.14}, "below_the_conduction_band_eV": {"HSE06": 1.2, "screened hybrid": 1.28, "r²SCAN+rVV10": 0.93, "rev-vdW-DF2": 0.93, "r²SCAN+rVV10 with spin–orbit coupling": 0.9}}, {"transition": "(0/-1)", "from_the_vacuum_eV": {"HSE06": -4.06, "screened hybrid": -3.97, "r²SCAN+rVV10": -4.02, "rev-vdW-DF2": -3.97, "r²SCAN+rVV10 with spin–orbit coupling": -4.0}, "above_the_valence_band_eV": {"HSE06": 1.16, "screened hybrid": 1.43, "r²SCAN+rVV10": 1.06, "rev-vdW-DF2": 1.11, "r²SCAN+rVV10 with spin–orbit coupling": 0.95}, "below_the_conduction_band_eV": {"HSE06": 0.41, "screened hybrid": 0.48, "r²SCAN+rVV10": 0.11, "rev-vdW-DF2": -0.01, "r²SCAN+rVV10 with spin–orbit coupling": 0.09}}], "agreement_of_the_methods": "HSE06, r²SCAN+rVV10 and rev-vdW-DF2 agree on the sign of the formation energy from the elements, and span 0.24 eV, or 41% of the largest. HSE06, screened hybrid, r²SCAN+rVV10 and rev-vdW-DF2 agree on its charge at mid-gap. From the vacuum, the 4 functionals' (+1/0) levels span 0.13 eV, or 8% of HSE06's gap. From the vacuum, the 4 functionals' (0/-1) levels span 0.09 eV, or 6% of HSE06's gap.", "states": [{"charge": 1, "method": "HSE06", "net_spin_μB": 1, "structure": "One Ru lies 0.12 Å along the normal and 0.39 Å sideways from a site of Mo, with 1 O at 2.08 Å, 5 Te at 2.60, 2.67 (×2) and 2.73 (×2) Å and 4 Mo at 3.04 (×2) and 3.50 (×2) Å. One O lies 0.86 Å inwards and 0.16 Å sideways from a site of Te, with 2 Mo at 2.01 Å and 1 Ru at 2.08 Å. The two sites are 2.71 Å apart. Of the host's atoms, these have drawn together: Mo–Mo from 3.51 to 3.12 Å. The Ru and the O are 2.08 Å apart.", "largest_moments_μB": ["Mo 0.52", "Mo 0.52", "Ru 0.16", "Mo 0.15", "Mo -0.12", "Mo -0.12", "Mo -0.07"], "Bader_charges_e": ["Ru +0.08", "O -1.05"], "one_electron_levels_in_the_gap_eV": {"HSE06": ["1.25: up, empty, 56% on Mo, 24% on Te, 17% on Ru", "1.34: up, empty, 64% on Mo, 31% on Te, 5% on Ru", "1.02: down, empty, 64% on Mo, 26% on Te, 10% on Ru", "1.27: down, empty, 55% on Mo, 23% on Te, 19% on Ru"], "r²SCAN+rVV10 with spin–orbit coupling": ["0.55: empty", "0.74 (×2): empty", "0.89: empty"]}, "charge_correction_eV": 0.64, "nearest_atoms": ["Ru 0.00 -0.90 -0.21", "O 0.00 0.90 0.83", "Mo -1.56 1.70 -0.15", "Mo 1.56 1.71 -0.15", "Te 1.60 -2.20 1.58", "Te -1.59 -2.20 1.58", "Te 0.00 0.81 -2.18", "Te 1.66 -2.31 -1.76", "Te -1.66 -2.31 -1.76", "Te 3.36 0.77 1.70", "Te -3.36 0.77 1.70", "Te -1.71 3.70 1.70", "Te 1.71 3.70 1.70", "Mo 3.48 -1.25 -0.08", "Mo -3.48 -1.25 -0.08", "Mo -1.74 -4.43 -0.03", "Mo 1.75 -4.43 -0.03", "Mo 0.00 4.80 -0.08"]}, {"charge": 0, "method": "HSE06", "net_spin_μB": 0, "structure": "One Ru lies 0.13 Å along the normal and 0.49 Å sideways from a site of Mo, with 1 O at 2.06 Å, 5 Te at 2.58, 2.68 (×2) and 2.74 (×2) Å and 4 Mo at 2.99 (×2) and 3.50 (×2) Å. One O lies 0.84 Å inwards and 0.22 Å sideways from a site of Te, with 2 Mo at 2.01 Å and 1 Ru at 2.06 Å. The two sites are 2.71 Å apart. Of the host's atoms, these have drawn together: Mo–Mo from 3.51 to 3.12 Å and Te–Te from 3.51 to 3.10 Å. The Ru and the O are 2.05 Å apart.", "Bader_charges_e": ["Ru +0.09", "O -1.05"], "one_electron_levels_in_the_gap_eV": {"HSE06": ["0.25: filled, 67% on Mo, 26% on Te, 6% on Ru", "1.34: empty, 57% on Mo, 23% on Te, 18% on Ru"], "r²SCAN+rVV10 with spin–orbit coupling": ["0.24 (×2): filled", "0.84 (×2): empty"]}, "nearest_atoms": ["Ru 0.00 -0.88 -0.22", "O 0.00 0.88 0.84", "Mo -1.56 1.66 -0.16", "Mo 1.56 1.66 -0.16", "Te 1.55 -2.28 1.55", "Te -1.55 -2.28 1.55", "Te 1.61 -2.41 -1.73", "Te -1.60 -2.41 -1.73", "Te 0.00 0.79 -2.19", "Te 3.34 0.69 1.69", "Te -3.34 0.69 1.69", "Te -1.71 3.65 1.70", "Te 1.71 3.65 1.70", "Mo 3.47 -1.34 -0.08", "Mo -3.47 -1.33 -0.08", "Mo 1.70 -4.55 -0.02", "Mo -1.70 -4.55 -0.02", "Mo 0.00 4.74 -0.08", "Te 3.47 0.69 -1.86", "Te -3.47 0.69 -1.86"], "next_states_found": [{"higher_by_eV": {"HSE06": 0.25}, "net_spin_μB": 2, "structure": "One Ru lies 0.12 Å along the normal and 0.41 Å sideways from a site of Mo, with 1 O at 2.09 Å, 5 Te at 2.61, 2.64, 2.69 (×2) and 2.73 Å and 3 Mo at 3.01, 3.08 and 3.44 Å. One O lies 0.86 Å inwards and 0.19 Å sideways from a site of Te, with 2 Mo at 2.00 and 2.02 Å and 1 Ru at 2.09 Å. The two sites are 2.70 Å apart. Of the host's atoms, these have drawn together: Mo–Mo from 3.51 to 3.11 Å. The Ru and the O are 2.10 Å apart."}, {"higher_by_eV": {"HSE06": 0.26}, "net_spin_μB": 0, "structure": "One Ru lies 0.12 Å along the normal and 0.43 Å sideways from a site of Mo, with 1 O at 2.09 Å, 5 Te at 2.61, 2.65, 2.70 (×2) and 2.74 Å and 3 Mo at 3.00, 3.07 and 3.44 Å. One O lies 0.85 Å inwards and 0.20 Å sideways from a site of Te, with 2 Mo at 1.99 and 2.02 Å and 1 Ru at 2.09 Å. The two sites are 2.71 Å apart. Of the host's atoms, these have drawn together: Mo–Mo from 3.51 to 3.10 Å. The Ru and the O are 2.08 Å apart. Its moments are opposed (a broken-symmetry state), so this isn't a true gap between multiplets."}]}, {"charge": -1, "method": "HSE06", "net_spin_μB": 1, "structure": "One Ru lies 0.13 Å along the normal and 0.50 Å sideways from a site of Mo, with 1 O at 2.07 Å, 5 Te at 2.59, 2.65, 2.71 (×2) and 2.75 Å and 3 Mo at 2.97, 3.02 and 3.45 Å. One O lies 0.84 Å inwards and 0.25 Å sideways from a site of Te, with 2 Mo at 1.99 and 2.02 Å and 1 Ru at 2.07 Å. The two sites are 2.71 Å apart. Of the host's atoms, these have drawn together: Mo–Mo from 3.51 to 3.10 Å. The Ru and the O are 2.08 Å apart.", "largest_moments_μB": ["Mo 0.90", "Mo -0.72", "Mo 0.67", "Ru 0.22", "Mo -0.08", "Mo -0.07", "Mo -0.07"], "Bader_charges_e": ["Ru +0.10", "O -1.06"], "one_electron_levels_in_the_gap_eV": {"HSE06": ["0.25: up, filled, 64% on Mo, 30% on Te, 6% on Ru", "0.37: up, filled, 58% on Mo, 28% on Te, 12% on Ru", "0.25: down, filled, 63% on Mo, 29% on Te, 7% on Ru"], "r²SCAN+rVV10 with spin–orbit coupling": ["0.30 (×2): filled", "0.44: filled"]}, "charge_correction_eV": 0.64, "nearest_atoms": ["Ru -0.02 -0.89 -0.22", "O 0.02 0.89 0.85", "Mo 1.56 1.68 -0.14", "Mo -1.54 1.66 -0.16", "Te 1.65 -2.24 1.50", "Te -1.52 -2.28 1.55", "Te 1.72 -2.34 -1.69", "Te 0.04 0.78 -2.20", "Te -1.58 -2.41 -1.74", "Te -1.65 3.64 1.69", "Te 3.41 0.66 1.65", "Te 1.76 3.63 1.72", "Te -3.30 0.68 1.69", "Mo -3.44 -1.34 -0.09", "Mo 1.87 -4.53 -0.02", "Mo -1.72 -4.54 -0.02", "Mo 3.73 -1.43 -0.07", "Mo 0.07 4.73 -0.07", "Te -3.42 0.68 -1.87", "Te 3.51 0.66 -1.80"], "next_states_found": [{"higher_by_eV": {"HSE06": 0.11}, "net_spin_μB": 3, "structure": "One Ru lies 0.13 Å along the normal and 0.45 Å sideways from a site of Mo, with 1 O at 2.08 Å, 5 Te at 2.59, 2.66, 2.71 (×2) and 2.75 Å and 3 Mo at 3.00, 3.04 and 3.48 Å. One O lies 0.85 Å inwards and 0.21 Å sideways from a site of Te, with 2 Mo at 2.00 and 2.02 Å and 1 Ru at 2.08 Å. The two sites are 2.70 Å apart. Of the host's atoms, these have drawn together: Mo–Mo from 3.51 to 3.11 Å. The Ru and the O are 2.09 Å apart."}, {"higher_by_eV": {"HSE06": 0.15}, "net_spin_μB": 1, "structure": "One Ru lies 0.13 Å along the normal and 0.46 Å sideways from a site of Mo, with 1 O at 2.08 Å, 5 Te at 2.59, 2.65, 2.70 (×2) and 2.75 Å and 3 Mo at 2.99, 3.05 and 3.43 Å. One O lies 0.85 Å inwards and 0.21 Å sideways from a site of Te, with 2 Mo at 1.99 and 2.02 Å and 1 Ru at 2.08 Å. The two sites are 2.71 Å apart. Of the host's atoms, these have drawn together: Mo–Mo from 3.51 to 3.10 Å. The Ru and the O are 2.09 Å apart. Its moments are opposed (a broken-symmetry state), so this isn't a true gap between multiplets."}]}], "lowest_neutral_shapes_of_the_search": [{"method": "r²SCAN+rVV10, roughly, in the small cell", "above_the_lowest_eV": 0.0, "net_spin_μB": 0, "structure": "One Ru lies 0.12 Å along the normal and 0.49 Å sideways from a site of Mo, with 1 O at 2.09 Å, 5 Te at 2.59, 2.69 (×2) and 2.76 (×2) Å and 4 Mo at 3.00 (×2), 3.53 and 3.57 Å. One O lies 0.81 Å inwards and 0.23 Å sideways from a site of Te, with 2 Mo at 2.02 Å and 1 Ru at 2.09 Å. The two sites are 2.71 Å apart. Of the host's atoms, these have drawn together: Mo–Mo from 3.54 to 3.16 Å and Te–Te from 3.54 to 3.16 Å. The Ru and the O are 2.08 Å apart."}, {"method": "r²SCAN+rVV10, roughly, in the small cell", "above_the_lowest_eV": 0.36, "net_spin_μB": 0, "structure": "One Ru lies 0.30 Å along the normal and 0.24 Å sideways from a site of Mo, with 5 Te at 2.57 (×2), 2.63 and 2.68 (×2) Å and 4 Mo at 3.36, 3.39, 3.52 and 3.54 Å. One O lies 0.70 Å inwards and 0.45 Å sideways from a site of Te, with 2 Mo at 1.94 Å. The two sites are 2.72 Å apart. Of the host's atoms, these have drawn together: Mo–Mo from 3.54 to 3.10 Å. The Ru and the O are 3.07 Å apart."}, {"method": "r²SCAN+rVV10, roughly, in the small cell", "above_the_lowest_eV": 0.38, "net_spin_μB": 0, "structure": "One Ru lies 0.09 Å along the normal and 0.31 Å sideways from a site of Mo, with 1 O at 2.17 Å, 5 Te at 2.59, 2.63 and 2.71 (×3) Å and 4 Mo at 3.09, 3.26, 3.38 and 3.55 Å. One O lies 0.95 Å inwards and 0.11 Å sideways from a site of Te, with 2 Mo at 2.01 and 2.08 Å and 1 Ru at 2.17 Å. The two sites are 2.71 Å apart. Of the host's atoms, these have drawn together: Mo–Mo from 3.54 to 3.18 Å. The Ru and the O are 2.18 Å apart."}, {"method": "r²SCAN+rVV10, roughly, in the small cell", "above_the_lowest_eV": 1.55, "net_spin_μB": 2, "structure": "One Ru lies in the sheet's middle plane, in a hollow, with 2 Mo at 2.60 Å and 6 Te at 2.62 (×3), 2.63, 2.77 and 2.80 Å. One O lies 0.95 Å inwards and 0.33 Å sideways from a site of Te, with 2 Mo at 1.93 Å. A site of Mo is empty, and around it Te–Te is 3.41, 3.45, 3.66 (×3) and 3.70 Å, against 3.54 and 3.59 Å in the perfect sheet. The two sites are 2.72 Å apart. Of the host's atoms, these have drawn together: Mo–Mo from 3.54 to 3.06 Å and Mo–Mo from 3.54 to 3.18 Å. The Ru and the O are 4.17 Å apart."}], "run_times": ["r²SCAN+rVV10 single point in our DFT code (36 atoms): 14 s on 4 vCPUs (AMD EPYC).", "r²SCAN+rVV10 rough relaxations of the search, up to eight in turn, in our DFT code, 18 runs (36 atoms): 85 to 1,954 s each on 4 vCPUs (AMD EPYC 9755).", "relaxations with a learned potential, and not DFT (36 atoms): 4 s on one shared H100.", "r²SCAN+rVV10 single point in our DFT code, 7 runs (108 atoms): 46 to 477 s each on 16 vCPUs (AMD EPYC, AMD EPYC 9755, Intel Xeon 6975P-C).", "r²SCAN+rVV10 relaxation in our DFT code, 18 runs (108 atoms): 183 to 1,400 s each on 16 vCPUs (AMD EPYC 9755, Intel Xeon 6975P-C).", "HSE06 single point in our DFT code (108 atoms): 408 s on 16 vCPUs (AMD EPYC).", "HSE06 relaxation in our DFT code, 19 runs (108 atoms): 16 to 101 s each on one H100.", "HSE06 search for a lower electronic state in our DFT code, 5 runs (108 atoms): 80 to 249 s each on one H100.", "r²SCAN+rVV10 search for a lower electronic state in our DFT code, in which at least one calculation stopped for want of memory (108 atoms): 527 s on 16 vCPUs (AMD EPYC 9755).", "r²SCAN+rVV10 search for a lower electronic state in our DFT code (108 atoms): 31 s on one H100.", "screened hybrid single point in our DFT code (108 atoms): 43 s on one H200.", "screened hybrid single point with a search for a lower electronic state in our DFT code, 5 runs (108 atoms): 82 to 206 s each on one H100.", "rev-vdW-DF2 single point in our DFT code (108 atoms): 52 s on 16 vCPUs (AMD EPYC).", "rev-vdW-DF2 relaxation with a search for a lower electronic state in our DFT code, 5 runs (108 atoms): 167 to 797 s each on 16 vCPUs (AMD EPYC 9755, Intel Xeon 6975P-C).", "r²SCAN+rVV10 spin–orbit single point in our DFT code (108 atoms): 17 s on one H100.", "r²SCAN+rVV10 spin–orbit single point with a search for a lower electronic state in our DFT code, 5 runs (108 atoms): 28 to 114 s each on one H100.", "r²SCAN+rVV10 search for a lower electronic state in our DFT code, 4 runs (108 atoms): 1,077 to 1,773 s each on 16 vCPUs (AMD EPYC 9755, Intel Xeon 6975P-C)."]}